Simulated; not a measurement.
{"formula": "BaNd2ZnO5", "space_group": "I4/mcm", "property": "relaxed structure and ground state", "method": {"name": "revPBE+D3", "program": "our DFT code", "in_general": "The crystal is relaxed with density functional theory in our DFT code, a plane-wave PAW code, using revPBE+D3, with spin. That is revPBE, a GGA functional, with the D3(BJ) correction for dispersion forces. DFT starts from a learned potential's guess (PET-MAD or PET-OMat) where that lies near the starting structure, and from the starting structure too where the guess goes far. A few collinear magnetic orders are tried wherever a moment survives, and the relaxation keeps the starting symmetry unless such an order lowers it. All this is at 0 K, for perfectly ordered crystals, without zero-point energy, spin–orbit coupling or a Hubbard U.", "caveats": ["Holding 4f in the core can leave false steps in formation energy against La and Lu, which keep it in the valence. We haven't measured them in revPBE+D3. A frozen 4f shell overstates the lanthanides' contraction. In our r²SCAN tests against measured cells, insulators' volumes were typically 2% too large with Pr or Nd and 1 to 2% too small with Dy to Tm, against 0.5% too large with Y, La or Lu.", "Our PAW files hold the 4f electrons of Nd in the core, as those of a trivalent ion, so its 4f moments and levels are left out unless a method treats that shell by name."]}, "notes": ["Nd is calculated as trivalent, with its 4f electrons held in the core, so their moment and levels are left out. Its PAW file is pslibrary's, regenerated by Quantum ESPRESSO 7.5's atomic code with an added f projector that was set by agreement with VASP.", "Holding 4f in the core can leave false steps in formation energy against La and Lu, which keep it in the valence. We haven't measured them in revPBE+D3. A frozen 4f shell overstates the lanthanides' contraction. In our r²SCAN tests against measured cells, insulators' volumes were typically 2% too large with Pr or Nd and 1 to 2% too small with Dy to Tm, against 0.5% too large with Y, La or Lu."], "structure": {"cell": {"a": 6.766, "c": 11.596}, "sites": [["Ba", "4a", 0, 0, 0.25], ["Nd", "8h", 0.1727, 0.6727, 0], ["Zn", "4b", 0, 0.5, 0.25], ["O", "4c", 0, 0, 0], ["O", "16l", 0.1459, 0.6459, 0.3685]], "relaxed_in": "revPBE+D3", "starting_structure": "a measured one from the Crystallography Open Database", "before_relaxation": {"space_group": "I4/mcm", "cell": {"a": 6.775, "c": 11.548}, "sites": [["Ba", "4a", 0, 0, 0.25], ["Nd", "8h", 0.174, 0.674, 0], ["Zn", "4b", 0, 0.5, 0.25], ["O", "4c", 0, 0, 0], ["O", "16l", 0.146, 0.646, 0.369]]}}, "values": {"volume_Å3_per_atom": 14.74, "density_g_per_cm3": 7.15, "formation_energy_eV_per_atom": -2.758, "band_gap_eV": 3.1, "least_direct_gap_eV": 3.28, "magnetic_order_without_4f_moments": "none"}, "measured": ["Measured at an unlisted temperature: a = 6.775 Å and c = 11.548 Å (Müller-Buschbaum and Sonne, Journal of the Less Common Metals, 1990; COD 2002509). The relaxed volume is 0.1% larger. In the measured cell, the relaxed fractional coordinates put every atom within 0.02 Å of its measured place."], "notes_on_the_results": {"notes": ["Relaxed BaNd₂ZnO₅: space group I4/mcm, 18 atoms in the primitive cell, 14.74 Å³ per atom, 7.15 g/cm³", "Neighbours: Ba has 10 O (2 at 2.90 and 8 at 2.93 Å). Nd has 8 O (2 at 2.31, 2 at 2.50 and 4 at 2.65 Å). Zn has 4 O at 1.96 Å [ZnO₄ tetrahedron, angles 91 to 119°]. O1 has 4 Nd at 2.50 Å and 2 Ba at 2.90 Å. O2 has 1 Zn at 1.96 Å, 3 Nd (1 at 2.31 and 2 at 2.65 Å) and 2 Ba at 2.93 Å. The shortest Nd–Nd distance is 3.30 Å, Nd–Zn 3.34 Å, Ba–Zn 3.38 Å and Ba–Nd 3.83 Å.", "Formation energy: −2.758 eV per atom, from bcc Ba (space group Im-3m), double hcp Nd (space group P6_3/mmc), hcp Zn (space group P6_3/mmc) and O₂ molecules.", "Magnetism: no moments survive from a start with parallel spins. Nd's 4f moment is left out, since its 4f electrons are held in the core.", "Band gap (revPBE+D3): 3.10 eV, indirect, from Γ to the zone-boundary point k = (0, 0, 1). The least direct gap is 3.28 eV, at the zone-boundary point k = (0, 0, 1). Here k is in the reciprocal axes of the conventional cell."]}, "run_times": {"this_calculation": ["The learned potential PET-OMat, first guess at the structure, which DFT may not use (18 atoms): 9 s on 4 vCPUs (AMD EPYC).", "Our DFT code, revPBE+D3 single point, 2 runs (18 atoms): 6 s (144 k-points) and 9 s (32 k-points, spin-polarised) on 4 vCPUs (AMD EPYC).", "Our DFT code, revPBE+D3 relaxation (18 atoms, 32 k-points, 7 steps): 18 s on 4 vCPUs (AMD EPYC).", "Our DFT code, revPBE+D3 single point with band energies, 2 runs (18 atoms, 32 k-points): 5 s (bands at 12 k-points) and 11 s (bands at 42 k-points) on 4 vCPUs (AMD EPYC).", "s-dftd3, D3 dispersion energies at several volumes (18 atoms): 1 s on 4 vCPUs (Intel Xeon).", "Together these used 3.9 vCPU-minutes."]}}